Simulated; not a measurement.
{"series": "Substitutes for Si, and its vacancy, at the Lomer edge dislocation in Si", "what_changes": "the defect", "about": "These values are gathered from the members' own records, and the series may have further members that aren't given here. A pair of members is compared in the methods that have both. The methods disagree on it if two put it in opposite orders, each by more than any stated margin, and it's otherwise too close to tell if one is within that margin. Signs are counted likewise. A percentage is null where the mean size is within the margin. Agreement between methods doesn't show that they're right.", "quantities": [{"quantity": "the binding energy at the best place found, with the Fermi level at mid-gap unless a note says otherwise, in eV (positive for attraction)", "methods_and_checks": ["Plane-wave PAW DFT, on periodic arrays of dislocations 1 to 4 nm apart. r²SCAN relaxed the structures, and the other methods are single points. This kind of calculation missed its small check against measurements. In Si, r²SCAN binds neutral O 44% and neutral B 90% more strongly than measured, and neutral Au 53% more weakly, though measurements average over sites. A weaker check of sites, mostly against images of nitride alloys, passed with 9 of 10: in eight cases in GaN, AlN and diamond (four from one experiment) r²SCAN puts the solute on the observed side of the core, as its size alone would, and in GaN it picks the dislocation that gathers more Al, but not the one that gathers more Mg. Binding energies in other hosts, and the charge levels, are unchecked."], "members": [{"member": "vacancy", "note": "Its record lists doubts.", "r²SCAN": 2.09, "HSE06": 2.23, "dielectric-dependent r²SCAN hybrid": 2.15}, {"member": "Be", "note": "Its charge is −2 at the core and −2 in the perfect crystal. Its record lists doubts.", "r²SCAN": 0.62, "HSE06": 0.64, "dielectric-dependent r²SCAN hybrid": 0.65}, {"member": "B", "note": "Its charge is −1 at the core and −1 in the perfect crystal. Its record lists doubts.", "r²SCAN": 0.85, "HSE06": 0.86}, {"member": "C", "note": "Its record lists doubts.", "r²SCAN": 1.87, "HSE06": 1.9, "dielectric-dependent r²SCAN hybrid": 1.91}, {"member": "N", "note": "Its charge is +1 at the core and 0 in the perfect crystal. Its record lists doubts.", "r²SCAN": 2.24, "HSE06": 2.44, "dielectric-dependent r²SCAN hybrid": 2.29}, {"member": "O", "note": "Its record lists doubts.", "r²SCAN": 1.52, "HSE06": 1.61, "dielectric-dependent r²SCAN hybrid": 1.57}, {"member": "Mg", "note": "Its charge is −1 at the core and −1 in the perfect crystal. Its record lists doubts.", "r²SCAN": 1.95, "HSE06": 1.98, "dielectric-dependent r²SCAN hybrid": 2.0}, {"member": "Al", "note": "Its charge is −1 at the core and −1 in the perfect crystal. Its record lists doubts.", "r²SCAN": 0.99, "HSE06": 1.02, "dielectric-dependent r²SCAN hybrid": 1.02}, {"member": "Ti", "note": "Its charge is −1 at the core and 0 in the perfect crystal. Its record lists doubts.", "r²SCAN": 1.17, "HSE06": 1.31, "dielectric-dependent r²SCAN hybrid": 1.26}, {"member": "V", "note": "Its charge is −1 at the core and −1 in the perfect crystal. Its record lists doubts.", "r²SCAN": 1.15, "HSE06": 1.3}, {"member": "Cr", "note": "Its charge is −1 at the core and 0 in the perfect crystal. Its record lists doubts."}, {"member": "Mn", "note": "Its charge is −1 at the core and 0 in the perfect crystal. Its record lists doubts.", "r²SCAN": 1.28, "HSE06": 1.62, "dielectric-dependent r²SCAN hybrid": 1.49}, {"member": "Fe", "note": "Its charge is −1 at the core and −1 in the perfect crystal. Its record lists doubts.", "r²SCAN": 0.86, "HSE06": 1.08, "dielectric-dependent r²SCAN hybrid": 0.97}, {"member": "Co", "note": "Its charge is 0 at the core and −1 in the perfect crystal. Its record lists other doubts.", "r²SCAN": 0.8}, {"member": "Ni", "note": "Its charge is 0 at the core and −1 in the perfect crystal. Its record lists other doubts.", "r²SCAN": 1.13, "HSE06": 1.17, "dielectric-dependent r²SCAN hybrid": 1.08}, {"member": "Zn", "note": "Its charge is −2 at the core and −1 in the perfect crystal. Its record lists doubts.", "r²SCAN": 1.15, "HSE06": 1.28, "dielectric-dependent r²SCAN hybrid": 1.21}, {"member": "Ga", "note": "Its charge is −1 at the core and −1 in the perfect crystal. Its record lists doubts.", "HSE06": 0.84}, {"member": "Ge", "note": "Its record lists doubts.", "r²SCAN": 0.2, "HSE06": 0.21, "dielectric-dependent r²SCAN hybrid": 0.2}, {"member": "As", "note": "Its charge is +1 at the core and +1 in the perfect crystal. Its record lists doubts.", "r²SCAN": 0.32, "HSE06": 0.33, "dielectric-dependent r²SCAN hybrid": 0.33}, {"member": "Se", "note": "Its charge is +1 at the core and +1 in the perfect crystal. Its record lists other doubts.", "HSE06": 0.9}, {"member": "Ag", "note": "Its charge is −1 at the core and 0 in the perfect crystal. Its record lists doubts.", "r²SCAN": 1.34, "HSE06": 1.4, "dielectric-dependent r²SCAN hybrid": 1.35}, {"member": "Cd", "note": "Its charge is −1 at the core and −1 in the perfect crystal. Its record lists doubts.", "r²SCAN": 1.77, "HSE06": 1.84, "dielectric-dependent r²SCAN hybrid": 1.82}, {"member": "In", "note": "Its charge is −1 at the core and −1 in the perfect crystal. Its record lists doubts.", "r²SCAN": 1.5, "HSE06": 1.54, "dielectric-dependent r²SCAN hybrid": 1.53}, {"member": "Sn", "note": "Its record lists doubts.", "r²SCAN": 0.99, "HSE06": 0.99, "dielectric-dependent r²SCAN hybrid": 1.0}, {"member": "Sb", "note": "Its charge is +1 at the core and +1 in the perfect crystal. Its record lists doubts.", "r²SCAN": 0.6, "HSE06": 0.55, "dielectric-dependent r²SCAN hybrid": 0.59}, {"member": "Te", "note": "Its charge is +1 at the core and +2 in the perfect crystal. Its record lists doubts.", "r²SCAN": 1.06, "HSE06": 0.88, "dielectric-dependent r²SCAN hybrid": 1.04}, {"member": "Ir", "note": "Its charge is −1 at the core and +1 in the perfect crystal. Its record lists other doubts.", "dielectric-dependent r²SCAN hybrid": 0.8}, {"member": "Au", "note": "Its charge is −1 at the core and 0 in the perfect crystal. Its record lists doubts.", "r²SCAN": 1.17, "HSE06": 1.25, "dielectric-dependent r²SCAN hybrid": 1.18}, {"member": "Tl", "note": "Its charge is −1 at the core and −1 in the perfect crystal. Its record lists doubts.", "r²SCAN": 1.56, "HSE06": 1.58, "dielectric-dependent r²SCAN hybrid": 1.58}, {"member": "Pb", "note": "Its record lists doubts.", "r²SCAN": 1.25, "HSE06": 1.23, "dielectric-dependent r²SCAN hybrid": 1.26}, {"member": "Bi", "note": "Its charge is +1 at the core and +1 in the perfect crystal. Its record lists doubts.", "HSE06": 0.92, "dielectric-dependent r²SCAN hybrid": 0.96}]}]}